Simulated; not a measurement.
{"film": "amorphous In–Ga–Zn oxide (In:Ga:Zn = 5:1:6)", "defect": "an oxygen vacancy", "method": "Plane-wave PAW DFT in VASP 6.6.1, with the potentials In_d, Ga_d_GW, Zn, O and H, at 450 eV, in a periodic amorphous cell of about 72 metal atoms, made self-consistent at the one k-point (¼, ¼, ¼). Each run begins with a rough one in PBEsol, which in a charged cell gives a BRMIX warning, as it starts from neutral atoms. Every run is a single point at a structure that r²SCAN relaxed in our DFT code, in a cell that a learned potential had quenched. A defect's structure is a minimum from a search about one site. It needn't be the lowest there, nor its charge the stable one. The cell has one defect for about 100 O, and a uniform background cancels any charge. Its O are matched to the perfect film's by the least movement, which also names any vacant site, and a distance from the defect is from the nearest of that site and its H. r²SCAN and LAK are meta-GGAs, and HSE06 is a screened hybrid. A shift is a core electron's binding energy, as XPS sees it, less its element's mean in the perfect cell. An initial-state shift has no hole, and is that of the depth of r²SCAN's 1s level, for the metals too. A shift with the hole comes from the cost in total energy of taking an electron from one atom's O 1s, In 3d, Ga 2p or Zn 2p shell and out of the cell, while the valence electrons relax, without spin, and the atoms and the other core electrons are held. That cost less the 1s level's depth is set against its mean over eight O, or two atoms of that metal, drawn at random from the perfect cell, and the difference is added to the initial-state shift. A defect's cell is aligned with the perfect one on the levels of the half of the atoms that lie furthest from the defect. The atoms described are any hydroxyl's O, the nearest metal to any H on metal and, where electrons are trapped, the nearby metal or pair of metals whose spheres gain most s electrons in r²SCAN. Beside an H, those must also match the metals that hold the electrons in our DFT code. If that leaves no O or no metal, the most changed one is added, which is that within 4 Å whose 1s level the defect moves most, up or down. In, Ga and Zn count as bonded to O within 2.65, 2.35 and 2.5 Å, and to H within 2.45, 2.2 and 2.25, and H to O within 1.3.", "film's_making": "The film is modelled by 7 cubic, periodic and stoichiometric cells of 162 atoms, with no surface and no hydrogen of their own. A learned potential cooled each from a melt, at 10 K/ps from 1,900 to 700 K, at no pressure. 1 more of this film's cells was dropped for beginning to crystallise. r²SCAN relaxed the cells to zero pressure, though a cube keeps a shear stress of about 1 GPa, and aged them: it put a vacancy (neutral, and +2) or a proton at each O, or a hydride beside each metal atom, relaxed, undid that and relaxed again, and kept any form that was over 0.04 eV lower with no O–O or metal–metal bond. A wider search can still find lower ones. A sputtered or ALD film isn't made so, and its structure may differ.", "known_errors": "An initial-state shift can have the wrong sign beside a defect: in our first 450 or so defects, r²SCAN's hole added 0.4 to 1.0 eV at a hydroxyl, and took 0.3 to 1.0 eV from a metal with trapped electrons, 0.2 ± 0.1 from a hydride's metal and 0.1 ± 0.2 from an O beside a vacancy. Beside a charged defect that was alone, with no free carriers, the shifts would be roughly 0.2 eV higher for each positive charge and lower for each negative one, which can be 100% of them, and that isn't added. The few drawn atoms leave the zero of the shifts with a hole unsure by about 0.04 eV, or 8% of a shift of 0.5 eV. In five defects' cells, a cutoff of 600 eV or four k-points moved r²SCAN's shifts by at most 0.01 eV, or 2% of their mean size. Between gases, such shifts were within about 5% of those of PySCF with all electrons, though each metal had only two or three gases. No larger cell was tried, and no second code has repeated a film.", "lab_check": "Against hydroxyls' measured O 1s shifts in eight crystalline hydroxides and oxyhydroxides, r²SCAN's were 14% (0.16 eV) off on average, mostly too small, which passes our bar of 25%. LAK's and HSE06's were 12% off. In amorphous InGaZnO₄, ZnGa₂O₄ and ZnAl₂O₄, seven separations of O 1s from a metal's line, less the same in that metal's own oxide, were 92% (0.23 eV) off in r²SCAN, which misses that bar, though the sources themselves scatter by 0.1 to 0.3 eV. The shifts of metal–metal bonds in GaSe and InSe had the right sign and were 33% too small, but are too few for a test. No shift at a vacancy or a hydride was checked.", "series": "XPS shifts: oxygen vacancies in amorphous In–Ga–Zn oxide (In:Ga:Zn = 5:1:6)", "cell": {"name": "cell 4, site 81", "atoms_with_no_defect": "In30 Ga6 Zn36 O90", "side_Å": 12.75, "film's_density_g/cm³": 6.14}, "charge": "0", "metals_about_the_vacant_site_in_the_perfect_film": "In2Zn2", "atoms_within_4_Å_of_the_defect_or_described_below,_by_their_numbers_in_this_cell,_xyz_in_Å": "the vacant site: 0.00 0.00 0.00; In 1: 0.63 -1.13 0.54; Zn 62: -1.68 -0.23 1.44; O 120: 1.64 0.30 1.96; O 146: -1.18 1.49 -1.75; Zn 64: 1.80 1.79 0.60; Zn 43: -1.26 2.32 0.07; In 20: 0.54 0.61 -2.59; O 104: 1.88 1.80 -1.40; O 147: 2.48 -1.83 -0.25; O 92: -0.48 -2.80 1.37; O 109: 1.09 -1.50 -2.58; O 74: 0.39 3.14 0.74; O 103: -2.50 1.63 1.40; O 145: -1.06 -0.63 3.23; Zn 71: 0.46 0.60 3.47; O 96: -3.30 -1.11 0.77; Zn 48: 3.60 -0.27 -0.82; In 12: -2.82 0.41 -2.51; O 100: -1.18 -0.53 -3.61; O 82: 3.71 1.10 0.68", "about_this_form": ["In r²SCAN this form's highest filled level lies 0.3 to 0.7 eV under the conduction edge. "], "atoms": [{"line": "O 1s of atom 146", "is": "the most changed O within 4 Å", "neighbours_(and_how_many_O_each_metal_has)": "Zn at 2.00 Å (4 O), In at 2.10 Å (5 O), In at 2.11 Å (6 O), Zn at 2.13 Å (4 O)", "from_the_defect_Å": 2.59, "in_the_perfect_film": "Zn at 2.01 Å (4 O), Zn at 2.04 Å (4 O), In at 2.09 Å (5 O), In at 2.12 Å (6 O)", "moved_from_there_Å": 0.2, "initial-state_shift_in_r²SCAN_eV": 0.36, "of_which_the_change_from_the_perfect_film_eV": 0.32, "shift_with_the_hole_eV": {"r²SCAN": 0.29, "LAK": 0.28, "HSE06": 0.3}}, {"line": "In 3d of atom 1", "is": "a metal with a share of the trapped electrons", "neighbours": "O at 2.13, 2.17 and 2.25 Å; nearest metal Zn at 2.64 Å", "from_the_defect_Å": 1.4, "in_the_perfect_film": "O at 2.09, 2.10, 2.12, 2.14 and 2.48 Å; nearest metal Zn at 2.93 Å", "moved_from_there_Å": 0.76, "s_electrons_gained_in_r²SCAN": 0.19, "initial-state_shift_in_r²SCAN_eV": 0.47, "of_which_the_change_from_the_perfect_film_eV": 0.18, "shift_with_the_hole_eV": {"r²SCAN": -0.22, "LAK": -0.23, "HSE06": -0.24}}, {"line": "Zn 2p of atom 62", "is": "a metal with a share of the trapped electrons", "neighbours": "O at 1.94, 1.96 and 2.03 Å; nearest metal In at 2.64 Å", "from_the_defect_Å": 2.23, "in_the_perfect_film": "O at 1.98, 1.99, 2.02 and 2.08 Å; nearest metal Zn at 2.78 Å", "moved_from_there_Å": 0.2, "s_electrons_gained_in_r²SCAN": 0.06, "initial-state_shift_in_r²SCAN_eV": 0.8, "of_which_the_change_from_the_perfect_film_eV": 0.65, "shift_with_the_hole_eV": {"r²SCAN": 0.14, "LAK": 0.07, "HSE06": 0.1}}], "other_atoms_within_4_Å": {"columns": "the atom (and its neighbours), its distance from the defect in Å, its initial-state shift in r²SCAN, and the change in that from the perfect film, in eV", "rows": ["O 120 (InZn3) 2.57 0.01 -0.12", "Zn 64 (4 O, was 5 O) 2.61 0.37 0.27", "Zn 43 (4 O) 2.64 0.15 0.26", "In 20 (6 O) 2.72 0.46 0.28", "O 104 (InGaZn) 2.95 0.17 0.26", "O 147 (In2Zn2) 3.09 0.33 0.13", "O 92 (In3) 3.16 -0.33 -0.31", "O 109 (In4) 3.18 0.04 0.07", "O 74 (InZn3) 3.25 -0.03 0.15", "O 103 (Zn4) 3.29 0.33 0.24", "O 145 (InZn3) 3.46 0.28 -0.01", "Zn 71 (4 O) 3.55 -0.24 -0.07", "O 96 (InZn3) 3.57 0.38 0.09", "Zn 48 (4 O) 3.70 0.31 0.10", "In 12 (5 O) 3.79 0.11 0.14", "O 100 (In3Ga) 3.83 0.21 0.13", "O 82 (InZn3) 3.93 0.26 0.10"]}, "initial-state_shifts_in_r²SCAN_of_the_cell's_89_O": {"mean_change_from_the_perfect_film_of_the_12_within_4_Å_eV": 0.09, "greatest_eV": {"here": 1.02, "at_the_same_sites_in_the_perfect_film": 1.01}, "number_over_+0.8_eV": {"here": 1, "at_the_same_sites_in_the_perfect_film": 1}}, "mean_seconds_for_one_hole_on_16_vCPUs,_with_the_last_two_starting_from_r²SCAN's_orbitals": {"the start in PBEsol": 229, "r²SCAN": 382, "LAK": 514, "HSE06": 2519}, "run_times": ["r²SCAN ground state, with core levels and field gradients, in VASP, 2 runs (161 to 162 atoms): 422 to 558 s each on 16 vCPUs (AMD EPYC).", "single points with a core hole in r²SCAN, then LAK, then HSE06, in VASP, 3 runs (161 atoms): 2,841 to 5,051 s each on 16 vCPUs (AMD EPYC, Intel Xeon).", "LAK ground state, with core levels and field gradients, in VASP (161 atoms): 604 s on 16 vCPUs (Intel Xeon).", "HSE06 ground state, with core levels and field gradients, in VASP (161 atoms): 3,157 s on 16 vCPUs (AMD EPYC)."]}